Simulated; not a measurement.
{"property": "binding energies and charge levels of a defect pair", "host": "3C-SiC", "formula": "SiC", "space_group": "F-43m", "defect": "Al on a site of Si next to an interstitial H", "symbol": "Al_Si–H_i", "method": "The defects' values and the gaps are calculated by DFT, and not measured. The main ones are the hybrid HSE06's, with r²SCAN's beside them where those were obtained. The program is the DFT code, a plane-wave PAW code, at 420 eV, with one mean-value k-point in each supercell. In every functional the cell is held at r²SCAN's lattice, and the host's sites and the distances between them are r²SCAN's. At each charge r²SCAN relaxed many starts in the small cell (sites, bonds made or broken, spins and random moves), and the best of those in the main cell. HSE06 then relaxed the best few at the charges that might be stable, with further starts where a carrier might settle on one atom. In the main cell the lowest states' energies add r²SCAN's change from that k-point to a 2×2×2 mesh. Charged cells have Kumagai and Oba's correction (Phys. Rev. B 89, 195205), by our own code, with the static permittivity. Band edges are the perfect crystal's in the same functional, a hybrid's from a coarse mesh plus r²SCAN's change to a fine one, and they aren't shifted to the measured gap. As a check of the size, r²SCAN's lowest structures were relaxed again in the large cell. There is no spin–orbit coupling, dispersion term or vibrational energy. Each run's spin is collinear and fixed. Open shells with no net spin were tried only on dangling bonds in a covalent crystal, or where some moments had turned over by themselves. Holes on separate anions were mostly tried only with parallel spins, so their net spin is undecided.", "known_error": "Against 60 measured levels of pairs, most of them in Si and none a deep one in an oxide, this method's HSE06 missed by 0.09 eV on average and by at most 0.42, so close levels or spins may be in the wrong order, and 14 of the 60 came out metastable or at or beyond a band's edge. Against 18 measured binding energies HSE06 missed by 0.21 eV on average and by at most 0.74, nearly always binding too strongly. Other functionals' values weren't checked against measurements. Levels in wide-gap oxides and nitrides are probably less sure, since they move with the share of exact exchange. The large cell moved about 95% of r²SCAN's levels and bindings by 0.09 eV or less, though it tends to move a layered host's further. Searching 61 defects again, with three times the random moves, found a lower state in HSE06 for 5 of them, by 0.2 to 0.5 eV, and at 7 of 183 stable charges.", "definitions": "The two parts are nearest neighbours of their kinds of site, and an interstitial lies beside its partner or on an atom beside it. A binding energy is the separate parts' energy less the pair's, so it's positive where they attract. At a fixed charge the parts share it in the cheapest way that their counted states allow, which may leave a hole (h⁺) or an electron (e⁻) to the crystal. At a given Fermi level each has its own stable charge, and electrons come and go at that level. A neutral defect is the lowest of its neutral state and its charged ones with their carriers given to the crystal, at the band's edge or self-trapped. Each charge has the lowest sites, shape and spin that were found for it, so a level may join states on unlike sites. Levels are thermodynamic. Stable charges, structures and unlabelled values are HSE06's. A level at or just beyond an edge is of a localised state, and may lie inside the real gap, above all where HSE06's is too narrow. Another functional's values are for the same charges, from its own valence band, and may lie outside its own gap. They're left out where no such state was obtained in it, or its lowest isn't counted. A state isn't counted if a carrier has over 30% of its weight spread on the far half of the atoms, so shallow, hydrogen-like levels are missing, and such a donor or acceptor shows as charged across the gap. Nor is one in which the host breaks down at an extreme charge, by joining its anions with more holes than the parts bring or by further atoms leaving their sites, though most that have a milder charge's shape do count, as do most pairs with v_O at +2. Such states weren't searched in full. A state's energy is its cell's less the perfect cell's, with its electrons exchanged at the valence band's top and no reservoir for its atoms. Its nearest atoms are in Å from its middle. An atom's moment is the spin in its share of the cell, which can be a neighbour's dangling bond's. A small v is a vacancy.", "notes_with_values_in_HSE06_unless_they_name_another_method": ["Some of these results are doubtful; see the notes after them."], "band_gap_eV": {"HSE06": 2.23, "r2SCAN": 1.71}, "binding_energies": {"at_fixed_charge": [{"reaction": "Al_Si(-1) + H_i(+1) → Al_Si–H_i(0)", "binding_eV": {"HSE06": 1.2, "r2SCAN": 1.18, "r2SCAN_in_the_large_cell": 1.19}}], "by_fermi_level_in_HSE06": [{"fermi_level": "the valence band's top", "reaction": "Al_Si(0) + H_i(+1) + e⁻ → Al_Si–H_i(0)", "binding_eV": {"HSE06": 0.96}}, {"fermi_level": "mid-gap", "reaction": "Al_Si(-1) + H_i(+1) → Al_Si–H_i(0)", "binding_eV": {"HSE06": 1.2}}, {"fermi_level": "the conduction band's bottom", "reaction": "Al_Si(-1) + H_i(-1) → Al_Si–H_i(0) + 2 e⁻", "binding_eV": {"HSE06": 0.23}}], "between_neutral_defects_in_HSE06": {"binding_eV": {"HSE06": 3.19}, "with_their_carriers_in_the_crystal": ["H_i(+1)"]}}, "stable_charges_in_HSE06": [0], "charge_transition_levels": [], "parts_alone": {"Al_Si": {"stable_charges_in_HSE06": [0, -1], "charge_transition_levels": [{"transition": "(0/-1)", "above_valence_band_eV": {"HSE06": 0.24}, "below_conduction_band_in_HSE06_eV": 1.99}]}, "H_i": {"stable_charges_in_HSE06": [1, -1], "charge_transition_levels": [{"transition": "(+1/-1)", "above_valence_band_eV": {"HSE06": 1.74, "r2SCAN": 1.29, "r2SCAN_in_the_large_cell": 1.29}, "below_conduction_band_in_HSE06_eV": 0.49}], "levels_of_metastable_charges_between": [{"transition": "(0/-1)", "above_valence_band_eV": {"HSE06": 1.11, "r2SCAN": 0.77}, "below_conduction_band_in_HSE06_eV": 1.12}]}}, "states": [{"method": "HSE06, with r²SCAN's change to the finer mesh in its energy", "charge": 0, "stable_for_fermi_levels_eV": [0.0, 2.23], "net_spin_μB": 0, "structure": "One H lies between the sites, with 1 C at 1.10 Å. One Al lies on a 4-fold site of Si, with 1 H at 1.70 Å and 4 C at 1.91 to 2.31 Å. Those two atoms are 1.70 Å apart.", "energy_eV": {"HSE06": 84.418}, "of_which_Kumagai_Oba_correction_eV": 0, "nearest_atoms": ["H 0.25 0.24 0.77", "Al -0.25 -0.24 -0.77", "C 1.02 1.03 0.68", "C -1.29 1.04 -1.73", "C 1.03 -1.28 -1.72", "C -1.26 -1.25 0.57", "Si 2.12 -0.13 1.70", "Si -0.14 2.13 1.69", "C 0.97 -1.21 2.72", "C -1.22 0.97 2.72"], "next_state_found": {"method": "HSE06, with r²SCAN's change to the finer mesh in its energy", "higher_by_eV": {"HSE06": 0.07}, "net_spin_μB": 0, "structure": "One Al lies on a 4-fold site of Si, with 4 C at 1.96 to 2.08 Å. One H lies between the sites, with 1 C at 1.10 Å. Those two atoms are 3.18 Å apart."}}, {"method": "HSE06, with r²SCAN's change to the finer mesh in its energy", "charge": -1, "stable_for_fermi_levels_eV": null, "net_spin_μB": 1, "structure": "One H lies between the sites, with 1 Al at 1.82 Å, 3 Si at 1.92 Å and 6 C at 2.20 to 2.25 Å. One Al lies on a 4-fold site of Si, with 1 H at 1.82 Å and 4 C at 1.97 to 2.00 Å. Those two atoms are 1.82 Å apart. Its largest moments, in μB, are 0.38 on H.", "energy_eV": {"HSE06": 87.923}, "of_which_Kumagai_Oba_correction_eV": 0.147}, {"method": "HSE06, with r²SCAN's change to the finer mesh in its energy", "charge": -2, "stable_for_fermi_levels_eV": null, "net_spin_μB": 0, "structure": "One H lies between the sites, with 3 Si at 1.81 Å and 1 Al at 1.85 Å. One Al lies on a 4-fold site of Si, with 1 H at 1.85 Å and 4 C at 1.99 to 2.02 Å. Those two atoms are 1.85 Å apart.", "energy_eV": {"HSE06": 89.486}, "of_which_Kumagai_Oba_correction_eV": 0.58}], "search": {"charges_tried": [-2, -1, 0, 1, 2], "r2SCAN_relaxations_in_the_small_cell": 257, "r2SCAN_relaxations_in_the_main_cell": 13, "HSE06_relaxations": 4}, "host_crystal": {"lattice": "relaxed in r²SCAN", "primitive_cell_Å": ["2.1781 -2.1781 0.0000", "-2.1781 0.0000 -2.1781", "2.1781 2.1781 0.0000"], "atoms_Å": ["Si 0.0000 0.0000 0.0000", "C 1.0891 -1.0891 -1.0891"], "static_permittivity_in_r2SCAN_xx_yy_zz": [9.8, 9.8, 9.8], "supercells": {"small": {"atoms": 90, "nearest_image_Å": 10.2}, "main": {"atoms": 216, "nearest_image_Å": 13.1, "matrix": [[-3, 0, 3], [-3, 0, -3], [-3, -6, -3]], "k_point": [0.23, -0.23, -0.25]}, "large": {"atoms": 512, "nearest_image_Å": 17.4}}}, "notes_on_the_results": {"notes_with_values_in_HSE06_unless_they_name_another_method": ["Al_Si(0) is at one k-point alone, with no change to the finer mesh."]}, "run_times": ["search of many r²SCAN relaxations, four at a time, in the small cell, 9 runs (90 to 91 atoms): 431 to 886 s each on 16 vCPUs (AMD EPYC).", "r²SCAN relaxation, in the main cell, 14 runs: 45 to 160 s each on 8 vCPUs (AMD EPYC).", "HSE06 band edges, in the primitive cell (2 atoms): 6 s on 32 vCPUs (AMD EPYC).", "r²SCAN band edges, in the primitive cell, 2 runs (2 atoms): 4 to 17 s each on 32 vCPUs (AMD EPYC).", "HSE06 relaxation, in the main cell, 5 runs: 5 to 11 s each on one H100.", "r²SCAN single point, in the main cell on 2×2×2 k-points, 10 runs: 44 to 132 s each on 16 vCPUs (AMD EPYC).", "r²SCAN single point, in the main cell, 4 runs: 28 to 64 s each on 8 vCPUs (AMD EPYC).", "r²SCAN relaxation, in the large cell, 2 runs: 6 s each on one H100."]}